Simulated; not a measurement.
{"subject": "A step of wet etching: the Zr–O bond of Zr(OSiH₃)₂(OH)–OSiH₃, attacked in water by HCl, with 3 further water molecules", "context": "The cluster is a free molecule that stands for one site of a silicate of Zr, with no lattice to hold it. A metal starts with at most four neighbours here, fewer than it has in many solids, and so may react far more easily than its film. Its levels include its uptake of water, which is taken to be fast, so they aren't like for like with a nonmetal's. It can take up only the case's own few waters, which it shares with any second metal, so it may still have too few. The etchant is met in hydrochloric acid and the SC-2 clean. Clusters and etchants are crossed systematically, so this needn't be a workable etch, and one step's rate isn't a film's etch rate.", "cluster_smiles": "[OH][Zr:1]([O][SiH3])([O][SiH3])[O:2][SiH3]", "etchant_smiles": "[ClH:3]", "numbered_atoms": "1 is the centre, 2 leaves it, and 3 or an atom like it attacks. Protons on N, O, S and halogens are free to move, so the names are of the starting forms.", "total_charge": 0, "method": {"search": "A learned potential (OrbMol-v2), with a correction for the solvent that we fitted to DFT, searched at random for the complexes, intermediates and saddles, with protons passing directly or by way of the other molecules. It kept only paths on which the named etchant breaks the named bond, though a water may bind the centre too, and which leave the cluster's other bonds whole. So an attack by another of the molecules, on another bond or on a capping group may be faster. It also left out structures with a further bridge to a metal, which can be much lower. Most of that search ran on a quicker network that we taught to copy the potential, which then refined the lowest. A second search tried more of the waters on each metal, and other ways of sharing them and their protons, at the minima and saddles of the likelier paths, and a third did so again at those that then seemed to decide the barrier. DFT converged those that seemed clearly lower, and ωB97M-V chose among them. B3LYP-D4 binds each of a metal's ligands about 10 kJ/mol more weakly than ωB97M-V. That, and its liking for H₃O⁺, were then allowed for in choosing those forms, the paths and the side wells. All structures are closed shells, so no path by way of radicals, or of the solid's own electrons and holes, was searched.", "structures_and_vibrations": "B3LYP-D4 in PySCF, in a C-PCM continuum of water with SMD's radii (but at least 2 Å for metals), then converged the lowest candidates, followed each saddle downhill to both its ends by relaxations in short steps, and gave the vibrations, by differences of its forces. Its basis is def2-SVP on H to F, and def2-TZVP on heavier atoms without the main groups' f functions, with diffuse functions on N, chalcogens and halogens. Every structure, vibration and energy here is from DFT or beyond. ", "energies": "Final energies are single points by PySCF, in the def2-TZVPD basis with density fitting, in SMD's continuum of water at 25 °C, with SMD18's radii for Br and I and at least 2 Å for each metal. Elements past Kr have def2's scalar-relativistic core potentials, and there is no other relativity, no spin–orbit coupling and no counterpoise correction. The second continuum is C-PCM, with 1.2 times the van der Waals radii (1.32 Å for H, and at least 2.4 Å for metals) and no surface tensions. The values in a vacuum are on the same structures. There most ions with two or more negative charges don't bind their last electrons, which only the basis holds in. CCSD(T) is a composite estimate of its basis limit in a vacuum, with ωB97M-V's solvation energy added: Hartree–Fock in quadruple zeta, MP2's correlation extrapolated from triple and quadruple zeta (both by PySCF), and Psi4's DLPNO-CCSD(T) less its local MP2 in triple zeta, with its normal cut-offs, but for a tight one on pairs and looser ones on triples. The bases are jun-cc-pV(n+d)Z for H, B to F and Al to Cl, cc-pwCVnZ for the d block, and aug-cc-pwCVnZ less its highest diffuse shell for the heavier p block, with core potentials from Cu on. The d block's outer cores and the heavier p block's d shells are correlated, and other cores are frozen. On 14 small reactions of ours, the local approximation was 0.014 eV (0.6% of their mean size) from canonical CCSD(T) on average, and at most 0.04 eV (3%), and bound every complex a little too weakly.", "charges_and_bond_orders": "Charges, Wiberg's bond orders (both in intrinsic atomic orbitals) and frontier levels are ωB97M-V's in SMD. Atoms are numbered by their lines in that point's own structure, and angles are in degrees.", "free_energies": "A free energy adds to each method's energy the zero-point and thermal terms of a rigid rotor and harmonic oscillator, with Grimme's free-rotor entropy for soft modes, at 1 mol/L. Each state is the lowest arrangement that was found for it, with no symmetry number or entropy of conformers, so values are for one bond. Changes of conformer and of hydrogen bonds, the moves of protons away from an intermediate's centre or within the reactants' and products' complexes, and a metal's uptake of water are all taken to be fast.", "barriers_and_rates": "The barrier is the largest rise in free energy along the path, from the separate reactants, their complex, or any intermediate that is reached before that rise's top. B3LYP-D4, with estimated thermal terms, judges which minima off the path are so reached. But where such a minimum seemed deep enough to raise the barrier, and its way in lay within about 30 kJ/mol of that top, ωB97M-V at 25 °C settles it for all methods. Every method's barrier is along the path that is lowest by ωB97M-V, which needn't be its own lowest. Rates are Eyring's, with no tunnelling or recrossing. The continuum is that of pure water at 25 °C at every temperature, which is a rough stand-in for a hot or concentrated bath, and its own entropy is counted in the energy. Bringing molecules together costs a gas's entropy here, so a barrier from the separate reactants probably grows too fast with temperature, by roughly 15 kJ/mol in 100 K, and these rates give no reliable activation energy."}, "known_errors": "These calculations missed their check against measurements, in every method. On 31 measured rates of molecules in water, ωB97M-V's barriers are 13 kJ/mol (17%) off on average, which is over a hundredfold in rate. It orders 49 of 53 clearly different pairs of molecules' rates rightly, but its differences are about as far off as the measured ones are large. Against 19 etch rates of Si, Ge and their compounds, each taken as one site's barrier, it's 27 kJ/mol (30%) off, and orders only 16 of 21 clear pairs rightly, so it doesn't predict selectivities. Its 22 activation energies are 30 kJ/mol (51%) too low on average. No molecule tested an oxidation, fluoride's attack on Si, or any bond of Si or Ge but Si–O, and nothing tested HfO₂, ZrO₂, a low-k film or any III–V compound but AlN. For metals, ωB97M-V's barriers are 15 kJ/mol (29%) too low on average for eight exchanges on dissolved Al and Ga. Against nine etch rates of metals' oxides they are 44 (54%) too low, and order only 8 of 14 clear pairs rightly. In our own tests, three new searches in place of the one, with an earlier and less thorough way of following them up, moved 102 barriers by 4 kJ/mol (6%) on average, 13 of them by over 10, and by at most 26. Converging and vibrating the structures again in a triple-zeta basis on every atom moved 21 smaller cases' barriers by 1.2 kJ/mol (1.4%) on average, and by at most 4. The forces leave out the grid's response. Adding it, on a finer grid, moved 34 structures' free energies by 0.3 kJ/mol on average (0.4% of a typical barrier), and by at most 3.", "separate_reactants": {"about": "The zero of every level is the cluster alone at 1 mol/L, and the etchant together with its waters at 1 mol/L, each in the continuum. That leaves out the coming together of Cl⁻ and H₃O⁺ from a dilute bath, whose free energy is +22 kJ/mol by ωB97M-V at 1 mol/L, from three waters round each. Its metal has taken up no more water there, so the other levels include any that it then binds.", "cluster": {"centre": "Zr2", "centre's_charge": 1.85, "centre's_neighbours": [{"atoms": "Zr2–O7", "group": "O(Si), which leaves", "length_ang": 1.971, "bond_order": 0.85, "charge": -0.94, "hydrogen_bonds_accepted": 0}, {"atoms": "Zr2–O1", "group": "OH", "length_ang": 1.984, "bond_order": 0.89, "charge": -0.85, "hydrogen_bonds_accepted": 0, "angle_from_the_leaving_atom": 111}, {"atoms": "Zr2–O3", "group": "O(Si)", "length_ang": 1.972, "bond_order": 0.85, "charge": -0.94, "hydrogen_bonds_accepted": 0, "angle_from_the_leaving_atom": 108}, {"atoms": "Zr2–O5", "group": "O(Si)", "length_ang": 1.974, "bond_order": 0.86, "charge": -0.93, "hydrogen_bonds_accepted": 0, "angle_from_the_leaving_atom": 110}], "highest_filled_eV": -10.666, "lowest_empty_eV": 0.577, "imaginary_modes_counted_as_real_per_cm": ["10i"]}, "etchant_with_its_waters": {"molecules": "Cl⁻ + H₃O⁺ + 2 H₂O", "highest_filled_eV": -9.665}}, "mechanism": "binding first: the metal takes a new group, beside its waters or in place of one, and the bond breaks afterwards", "lowest_path_found": [{"point": "the reactants' complex", "molecules": "Si₃ZrH₁₅O₆⁺ + Cl⁻ + H₂O", "free_energy_at_25_C_kJ_per_mol": {"ωB97M-V": -72.0, "PBE0-D3(BJ)": -56.8, "r²SCAN-D4": -63.8, "LC-ωPBE-D3(BJ)": -67.6, "ωB97M-V in C-PCM": -87.3}, "energy_without_thermal_terms_by_ωB97M-V_kJ_per_mol": -144.7, "centre": "Zr2", "centre's_charge": 1.74, "centre's_neighbours": [{"atoms": "Zr2–O7", "group": "O(Si), which leaves", "length_ang": 1.985, "bond_order": 0.85, "charge": -0.92, "hydrogen_bonds_accepted": 0}, {"atoms": "Zr2–O1", "group": "OH₂", "length_ang": 2.31, "bond_order": 0.31, "charge": -0.71, "hydrogen_bonds_accepted": 0, "angle_from_the_leaving_atom": 87}, {"atoms": "Zr2–O3", "group": "O(Si)", "length_ang": 1.981, "bond_order": 0.86, "charge": -0.91, "hydrogen_bonds_accepted": 0, "angle_from_the_leaving_atom": 100}, {"atoms": "Zr2–O5", "group": "O(Si)", "length_ang": 1.98, "bond_order": 0.86, "charge": -0.91, "hydrogen_bonds_accepted": 0, "angle_from_the_leaving_atom": 101}, {"atoms": "Zr2–O11", "group": "OH₂", "length_ang": 2.296, "bond_order": 0.32, "charge": -0.7, "hydrogen_bonds_accepted": 0, "angle_from_the_leaving_atom": 90}, {"atoms": "Zr2–O12", "group": "OH₂", "length_ang": 2.266, "bond_order": 0.34, "charge": -0.72, "hydrogen_bonds_accepted": 0, "angle_from_the_leaving_atom": 164}]}, {"point": "saddle 1", "what": "Between the two ends of its descents, Zr2–Cl9 forms.", "unstable_mode_per_cm": "192i", "that_mode_mostly_changes": ["Zr2–Cl9"], "free_energy_at_25_C_kJ_per_mol": {"ωB97M-V": -35.9, "PBE0-D3(BJ)": -10.3, "r²SCAN-D4": -20.4, "LC-ωPBE-D3(BJ)": -26.5, "ωB97M-V in C-PCM": -58.4}, "energy_without_thermal_terms_by_ωB97M-V_kJ_per_mol": -118.4, "centre": "Zr2", "centre's_charge": 1.71, "centre's_neighbours": [{"atoms": "Zr2–O7", "group": "O(Si), which leaves", "length_ang": 2.01, "bond_order": 0.77, "charge": -0.95, "hydrogen_bonds_accepted": 0}, {"atoms": "Zr2–O1", "group": "OH₂", "length_ang": 2.311, "bond_order": 0.33, "charge": -0.7, "hydrogen_bonds_accepted": 0, "angle_from_the_leaving_atom": 86}, {"atoms": "Zr2–O3", "group": "O(Si)", "length_ang": 2.01, "bond_order": 0.78, "charge": -0.94, "hydrogen_bonds_accepted": 0, "angle_from_the_leaving_atom": 155}, {"atoms": "Zr2–O5", "group": "O(Si)", "length_ang": 1.987, "bond_order": 0.85, "charge": -0.91, "hydrogen_bonds_accepted": 0, "angle_from_the_leaving_atom": 102}, {"atoms": "Zr2–Cl9", "group": "Cl", "length_ang": 3.201, "bond_order": 0.18, "charge": -0.73, "hydrogen_bonds_accepted": 2, "angle_from_the_leaving_atom": 77}, {"atoms": "Zr2–O11", "group": "OH₂", "length_ang": 2.332, "bond_order": 0.31, "charge": -0.72, "hydrogen_bonds_accepted": 0, "angle_from_the_leaving_atom": 85}, {"atoms": "Zr2–O12", "group": "OH₂", "length_ang": 2.265, "bond_order": 0.37, "charge": -0.69, "hydrogen_bonds_accepted": 0, "angle_from_the_leaving_atom": 93}]}, {"point": "intermediate 1", "what": "an intermediate with the bond whole, and a new group other than water on the metal", "molecules": "Si₃ZrH₁₃O₅Cl + 2 H₂O", "free_energy_at_25_C_kJ_per_mol": {"ωB97M-V": -71.5, "PBE0-D3(BJ)": -54.1, "r²SCAN-D4": -59.5, "LC-ωPBE-D3(BJ)": -67.9, "ωB97M-V in C-PCM": -95.9}, "energy_without_thermal_terms_by_ωB97M-V_kJ_per_mol": -144.7, "centre": "Zr2", "centre's_charge": 1.62, "centre's_neighbours": [{"atoms": "Zr2–O7", "group": "O(Si), which leaves", "length_ang": 1.993, "bond_order": 0.83, "charge": -0.93, "hydrogen_bonds_accepted": 0}, {"atoms": "Zr2–O1", "group": "OH₂", "length_ang": 2.289, "bond_order": 0.33, "charge": -0.72, "hydrogen_bonds_accepted": 0, "angle_from_the_leaving_atom": 89}, {"atoms": "Zr2–O3", "group": "O(Si)", "length_ang": 1.991, "bond_order": 0.82, "charge": -0.92, "hydrogen_bonds_accepted": 0, "angle_from_the_leaving_atom": 101}, {"atoms": "Zr2–O5", "group": "O(Si)", "length_ang": 1.996, "bond_order": 0.82, "charge": -0.93, "hydrogen_bonds_accepted": 0, "angle_from_the_leaving_atom": 98}, {"atoms": "Zr2–Cl9", "group": "Cl", "length_ang": 2.577, "bond_order": 0.57, "charge": -0.6, "hydrogen_bonds_accepted": 0, "angle_from_the_leaving_atom": 91}, {"atoms": "Zr2–O12", "group": "OH₂", "length_ang": 2.295, "bond_order": 0.32, "charge": -0.72, "hydrogen_bonds_accepted": 0, "angle_from_the_leaving_atom": 170}], "imaginary_modes_counted_as_real_per_cm": ["13i"]}, {"point": "saddle 2", "what": "Between the two ends of its descents, H23 moves from O1 to O10, H25 moves from O11 to O7 and H27 moves from O10 to O11.", "unstable_mode_per_cm": "540i", "that_mode_mostly_changes": ["O10–H27", "O11–H27"], "free_energy_at_25_C_kJ_per_mol": {"ωB97M-V": -20.6, "PBE0-D3(BJ)": -9.7, "r²SCAN-D4": -21.9, "LC-ωPBE-D3(BJ)": -21.6, "ωB97M-V in C-PCM": -33.0}, "energy_without_thermal_terms_by_ωB97M-V_kJ_per_mol": -90.5, "centre": "Zr2", "centre's_charge": 1.63, "centre's_neighbours": [{"atoms": "Zr2–O7", "group": "O(Si), which leaves", "length_ang": 2.136, "bond_order": 0.53, "charge": -0.97, "hydrogen_bonds_accepted": 1}, {"atoms": "Zr2–O1", "group": "OH", "length_ang": 2.072, "bond_order": 0.67, "charge": -0.83, "hydrogen_bonds_accepted": 1, "angle_from_the_leaving_atom": 90}, {"atoms": "Zr2–O3", "group": "O(Si)", "length_ang": 2.027, "bond_order": 0.76, "charge": -0.95, "hydrogen_bonds_accepted": 0, "angle_from_the_leaving_atom": 174}, {"atoms": "Zr2–O5", "group": "O(Si)", "length_ang": 1.992, "bond_order": 0.83, "charge": -0.92, "hydrogen_bonds_accepted": 0, "angle_from_the_leaving_atom": 90}, {"atoms": "Zr2–Cl9", "group": "Cl", "length_ang": 2.573, "bond_order": 0.58, "charge": -0.6, "hydrogen_bonds_accepted": 0, "angle_from_the_leaving_atom": 88}, {"atoms": "Zr2–O12", "group": "OH₂", "length_ang": 2.35, "bond_order": 0.28, "charge": -0.7, "hydrogen_bonds_accepted": 0, "angle_from_the_leaving_atom": 86}], "other_changing_bonds": [{"atoms": "O1–H23", "length_ang": 1.524, "bond_order": 0.19}, {"atoms": "O7–H25", "length_ang": 1.526, "bond_order": 0.18}, {"atoms": "O10–H23", "length_ang": 1.032, "bond_order": 0.65}, {"atoms": "O10–H27", "length_ang": 1.25, "bond_order": 0.38}, {"atoms": "O11–H25", "length_ang": 1.033, "bond_order": 0.65}, {"atoms": "O11–H27", "length_ang": 1.171, "bond_order": 0.46}]}, {"point": "intermediate 2", "what": "an intermediate with the bond whole, and a new group other than water on the metal", "molecules": "Si₃ZrH₁₃O₅Cl + 2 H₂O", "free_energy_at_25_C_kJ_per_mol": {"ωB97M-V": -39.9, "PBE0-D3(BJ)": -23.1, "r²SCAN-D4": -29.4, "LC-ωPBE-D3(BJ)": -36.8, "ωB97M-V in C-PCM": -62.6}, "energy_without_thermal_terms_by_ωB97M-V_kJ_per_mol": -116.3, "centre": "Zr2", "centre's_charge": 1.64, "centre's_neighbours": [{"atoms": "Zr2–O7", "group": "OH(Si), which leaves", "length_ang": 2.313, "bond_order": 0.3, "charge": -0.85, "hydrogen_bonds_accepted": 0}, {"atoms": "Zr2–O1", "group": "OH", "length_ang": 2.038, "bond_order": 0.74, "charge": -0.84, "hydrogen_bonds_accepted": 1, "angle_from_the_leaving_atom": 87}, {"atoms": "Zr2–O3", "group": "O(Si)", "length_ang": 1.983, "bond_order": 0.87, "charge": -0.91, "hydrogen_bonds_accepted": 0, "angle_from_the_leaving_atom": 170}, {"atoms": "Zr2–O5", "group": "O(Si)", "length_ang": 1.986, "bond_order": 0.85, "charge": -0.92, "hydrogen_bonds_accepted": 0, "angle_from_the_leaving_atom": 86}, {"atoms": "Zr2–Cl9", "group": "Cl", "length_ang": 2.569, "bond_order": 0.58, "charge": -0.57, "hydrogen_bonds_accepted": 0, "angle_from_the_leaving_atom": 81}, {"atoms": "Zr2–O12", "group": "OH₂", "length_ang": 2.294, "bond_order": 0.33, "charge": -0.72, "hydrogen_bonds_accepted": 0, "angle_from_the_leaving_atom": 82}], "imaginary_modes_counted_as_real_per_cm": ["18i"]}, {"point": "saddle 3", "what": "Between the two ends of its descents, Zr2–O7 breaks.", "unstable_mode_per_cm": "267i", "that_mode_mostly_changes": ["Zr2–O7"], "free_energy_at_25_C_kJ_per_mol": {"ωB97M-V": -19.4, "PBE0-D3(BJ)": 7.9, "r²SCAN-D4": -1.5, "LC-ωPBE-D3(BJ)": -10.8, "ωB97M-V in C-PCM": -41.6}, "energy_without_thermal_terms_by_ωB97M-V_kJ_per_mol": -95.9, "centre": "Zr2", "centre's_charge": 1.65, "centre's_neighbours": [{"atoms": "Zr2–O7", "group": "OH(Si), which leaves", "length_ang": 2.71, "bond_order": 0.14, "charge": -0.86, "hydrogen_bonds_accepted": 0}, {"atoms": "Zr2–O1", "group": "OH", "length_ang": 2.022, "bond_order": 0.81, "charge": -0.87, "hydrogen_bonds_accepted": 0, "angle_from_the_leaving_atom": 72}, {"atoms": "Zr2–O3", "group": "O(Si)", "length_ang": 2.011, "bond_order": 0.78, "charge": -0.94, "hydrogen_bonds_accepted": 0, "angle_from_the_leaving_atom": 68}, {"atoms": "Zr2–O5", "group": "O(Si)", "length_ang": 1.996, "bond_order": 0.8, "charge": -0.92, "hydrogen_bonds_accepted": 0, "angle_from_the_leaving_atom": 73}, {"atoms": "Zr2–Cl9", "group": "Cl", "length_ang": 2.629, "bond_order": 0.53, "charge": -0.61, "hydrogen_bonds_accepted": 0, "angle_from_the_leaving_atom": 139}, {"atoms": "Zr2–O11", "group": "OH₂", "length_ang": 2.342, "bond_order": 0.3, "charge": -0.71, "hydrogen_bonds_accepted": 0, "angle_from_the_leaving_atom": 133}, {"atoms": "Zr2–O12", "group": "OH₂", "length_ang": 2.342, "bond_order": 0.3, "charge": -0.71, "hydrogen_bonds_accepted": 0, "angle_from_the_leaving_atom": 127}]}, {"point": "the products' complex", "molecules": "Si₂ZrH₁₁O₅Cl + SiH₄O + H₂O", "free_energy_at_25_C_kJ_per_mol": {"ωB97M-V": -43.8, "PBE0-D3(BJ)": -28.0, "r²SCAN-D4": -34.5, "LC-ωPBE-D3(BJ)": -41.9, "ωB97M-V in C-PCM": -63.5}, "energy_without_thermal_terms_by_ωB97M-V_kJ_per_mol": -116.7, "centre": "Zr2", "centre's_charge": 1.64, "centre's_neighbours": [{"atoms": "Zr2–O7", "group": "OH(Si), which leaves", "length_ang": 3.916, "bond_order": 0, "charge": -0.91, "hydrogen_bonds_accepted": 1}, {"atoms": "Zr2–O1", "group": "OH", "length_ang": 2.031, "bond_order": 0.74, "charge": -0.81, "hydrogen_bonds_accepted": 1}, {"atoms": "Zr2–O3", "group": "O(Si)", "length_ang": 1.993, "bond_order": 0.83, "charge": -0.93, "hydrogen_bonds_accepted": 0}, {"atoms": "Zr2–O5", "group": "O(Si)", "length_ang": 1.974, "bond_order": 0.88, "charge": -0.9, "hydrogen_bonds_accepted": 0}, {"atoms": "Zr2–Cl9", "group": "Cl", "length_ang": 2.547, "bond_order": 0.62, "charge": -0.57, "hydrogen_bonds_accepted": 0}, {"atoms": "Zr2–O11", "group": "OH₂", "length_ang": 2.291, "bond_order": 0.32, "charge": -0.73, "hydrogen_bonds_accepted": 0}, {"atoms": "Zr2–O12", "group": "OH₂", "length_ang": 2.34, "bond_order": 0.28, "charge": -0.7, "hydrogen_bonds_accepted": 0}]}], "barrier": {"at_25_C_kJ_per_mol": {"ωB97M-V": 52.6, "PBE0-D3(BJ)": 64.7, "r²SCAN-D4": 62.3, "LC-ωPBE-D3(BJ)": 57.0, "ωB97M-V in C-PCM": 62.9}, "range_over_the_methods_kJ_per_mol": 12.1, "that_range_as_percent_of_ωB97M-V's_barrier": 23, "by_ωB97M-V_it_runs": "from the reactants' complex to saddle 3", "its_parts_by_ωB97M-V_kJ_per_mol": {"energy_in_a_vacuum": 51.1, "the_continuum": -2.3, "zero_point_energy": -1.1, "thermal_enthalpy": -1.3, "minus_T_times_entropy": 6.2}, "the_same_rise_by_the_structures'_B3LYP-D4_kJ_per_mol": 85.2}, "rates": [{"celsius": 25, "barrier_by_ωB97M-V_kJ_per_mol": 52.6, "log10_of_the_rate_per_second_with_1_mol_per_L_of_etchant_with_its_parts_together": {"ωB97M-V": 3.6, "PBE0-D3(BJ)": 1.4, "r²SCAN-D4": 1.9, "LC-ωPBE-D3(BJ)": 2.8, "ωB97M-V in C-PCM": 1.8}}, {"celsius": 80, "barrier_by_ωB97M-V_kJ_per_mol": 53.2, "log10_of_the_rate_per_second_with_1_mol_per_L_of_etchant_with_its_parts_together": {"ωB97M-V": 5.0, "PBE0-D3(BJ)": 3.2, "r²SCAN-D4": 3.6, "LC-ωPBE-D3(BJ)": 4.3, "ωB97M-V in C-PCM": 3.3}}], "another_path": {"mechanism": "binding first: the metal takes a new group, beside its waters or in place of one, and the bond breaks afterwards", "points": ["the reactants' complex", "saddle 1", "intermediate 1", {"point": "saddle 4", "what": "Between the two ends of its descents, Zr2–O12 forms, Zr2–O7 breaks and H25 moves from O1 to O7.", "unstable_mode_per_cm": "84i", "that_mode_mostly_changes": ["Zr2–O7", "Zr2–O12"], "free_energy_at_25_C_kJ_per_mol": {"ωB97M-V": 25.0, "PBE0-D3(BJ)": 44.2, "r²SCAN-D4": 31.2, "LC-ωPBE-D3(BJ)": 30.9, "ωB97M-V in C-PCM": 5.2}, "energy_without_thermal_terms_by_ωB97M-V_kJ_per_mol": -58.2, "centre": "Zr2", "centre's_charge": 1.65, "centre's_neighbours": [{"atoms": "Zr2–O7", "group": "O(Si), which leaves", "length_ang": 2.674, "bond_order": 0.2, "charge": -1.03, "hydrogen_bonds_accepted": 2}, {"atoms": "Zr2–O1", "group": "OH₂", "length_ang": 2.363, "bond_order": 0.31, "charge": -0.73, "hydrogen_bonds_accepted": 0, "angle_from_the_leaving_atom": 58}, {"atoms": "Zr2–O3", "group": "O(Si)", "length_ang": 1.965, "bond_order": 0.93, "charge": -0.88, "hydrogen_bonds_accepted": 0, "angle_from_the_leaving_atom": 87}, {"atoms": "Zr2–O5", "group": "O(Si)", "length_ang": 1.971, "bond_order": 0.9, "charge": -0.89, "hydrogen_bonds_accepted": 0, "angle_from_the_leaving_atom": 75}, {"atoms": "Zr2–Cl9", "group": "Cl", "length_ang": 2.501, "bond_order": 0.75, "charge": -0.5, "hydrogen_bonds_accepted": 0, "angle_from_the_leaving_atom": 162}, {"atoms": "Zr2–O11", "group": "OH₂", "length_ang": 2.307, "bond_order": 0.32, "charge": -0.73, "hydrogen_bonds_accepted": 0, "angle_from_the_leaving_atom": 86}, {"atoms": "Zr2–O12", "group": "OH₂", "length_ang": 2.467, "bond_order": 0.25, "charge": -0.72, "hydrogen_bonds_accepted": 0, "angle_from_the_leaving_atom": 124}]}, "the products' complex"], "barrier_at_25_C_kJ_per_mol": {"ωB97M-V": 97.0, "PBE0-D3(BJ)": 101.0, "r²SCAN-D4": 94.9, "LC-ωPBE-D3(BJ)": 98.7, "ωB97M-V in C-PCM": 101.1}}, "net_reaction": {"about": "That bond's reaction with the neutral reagent, between separate molecules in the continuum with no explicit water, each at 1 mol/L but for water, which is pure. Against eight measured equilibria, ωB97M-V's net reactions are 28 kJ/mol (109%) too favourable for the four in which HF replaces a borate's OH, and 6 (47%) off on average for the rest.", "smiles": "Cl + [OH][Zr]([O][SiH3])([O][SiH3])[O][SiH3] >> O[SiH3] + [OH][Zr]([Cl])([O][SiH3])[O][SiH3]", "free_energy_at_25_C_kJ_per_mol": {"ωB97M-V": -19.4, "PBE0-D3(BJ)": -23.3, "r²SCAN-D4": -21.6, "LC-ωPBE-D3(BJ)": -16.1, "CCSD(T)": -20.9, "ωB97M-V in C-PCM": -16.3}, "energy_without_thermal_terms_by_ωB97M-V_kJ_per_mol": -25.6}, "starts_in_the_search": 10278, "doubts": ["Some of these results are doubtful; see the notes after them."], "series": ["M(OSiH₃)₂(OH)–OSiH₃, in which what changes is the element M", "Zr(OSiH₃)₂(OH)–OSiH₃ with each etchant"], "structures_ang": {"the separate cluster": ["O -0.177 1.186 2.701", "Zr -0.096 0.355 0.902", "O -0.462 1.687 -0.505", "Si -0.640 2.580 -1.862", "O -1.450 -1.080 0.839", "Si -2.496 -2.246 0.376", "O 1.692 -0.404 0.566", "Si 3.131 -1.044 0.136", "H 0.309 1.961 3.020", "H -0.768 4.020 -1.515", "H 0.538 2.410 -2.753", "H -1.858 2.160 -2.602", "H -1.784 -3.538 0.197", "H -3.550 -2.425 1.408", "H -3.148 -1.882 -0.909", "H 2.962 -2.459 -0.288", "H 4.076 -1.004 1.283", "H 3.722 -0.279 -0.993"], "the reactants' complex": ["O 0.130 -0.160 -1.987", "Zr 0.132 -0.408 0.310", "O 0.015 -0.158 2.272", "Si -0.304 0.455 3.749", "O -0.781 -2.150 0.075", "Si -1.632 -3.376 -0.584", "O 2.030 -0.967 0.142", "Si 3.583 -1.052 -0.344", "Cl 0.729 2.753 -2.760", "O -2.138 2.755 -1.474", "O 0.769 1.794 0.180", "O -1.874 0.603 0.016", "H 0.712 -0.772 -2.466", "H -0.815 1.847 3.640", "H 0.929 0.470 4.581", "H -1.328 -0.370 4.444", "H -2.985 -2.911 -0.991", "H -0.937 -3.909 -1.786", "H -1.788 -4.479 0.399", "H 4.420 -0.071 0.399", "H 3.696 -0.756 -1.798", "H 4.127 -2.413 -0.098", "H -2.248 3.562 -0.947", "H -1.269 2.861 -1.928", "H 0.323 0.745 -2.353", "H 0.296 2.427 0.746", "H 0.825 2.212 -0.719", "H -1.984 1.437 -0.537", "H -2.632 0.031 -0.182"], "saddle 1": ["O 0.506 1.937 -1.576", "Zr -0.204 0.430 0.026", "O -2.041 1.090 -0.450", "Si -3.343 1.252 -1.418", "O 0.377 1.881 1.253", "Si 1.249 2.923 2.153", "O 1.528 -0.528 -0.325", "Si 2.511 -1.528 -1.154", "Cl -0.498 -0.471 -3.031", "O -0.049 -3.203 1.582", "O -1.198 -1.646 -0.341", "O -0.516 -0.588 2.026", "H 1.443 2.186 -1.518", "H -3.870 -0.067 -1.859", "H -3.030 2.064 -2.623", "H -4.429 1.947 -0.672", "H 2.529 3.262 1.473", "H 1.568 2.331 3.480", "H 0.488 4.181 2.374", "H 3.668 -1.909 -0.297", "H 3.049 -0.875 -2.377", "H 1.814 -2.779 -1.554", "H 0.876 -3.491 1.525", "H -0.519 -3.919 2.039", "H 0.398 1.448 -2.424", "H -0.786 -2.406 0.129", "H -1.104 -1.793 -1.306", "H -0.318 -1.559 2.069", "H -0.097 -0.170 2.795"], "intermediate 1": ["O -1.127 0.317 -1.662", "Zr -0.370 -0.655 0.266", "O 0.076 1.204 0.821", "Si 0.211 2.816 1.003", "O 0.476 -1.689 1.749", "Si 1.010 -3.073 2.424", "O -2.257 -0.790 0.892", "Si -3.667 -1.577 1.118", "Cl -0.618 -2.789 -1.157", "O 2.745 1.703 -1.594", "O 0.295 2.234 -2.764", "O 1.655 -0.631 -0.812", "H -0.607 1.067 -2.086", "H 1.590 3.270 0.676", "H -0.738 3.537 0.112", "H -0.082 3.204 2.408", "H 2.089 -3.685 1.602", "H 1.558 -2.802 3.780", "H -0.092 -4.064 2.558", "H -3.445 -2.887 1.786", "H -4.351 -1.825 -0.179", "H -4.573 -0.766 1.975", "H 3.516 1.635 -2.180", "H 3.022 2.289 -0.870", "H -1.448 -0.247 -2.382", "H -0.013 3.123 -2.529", "H 1.196 2.154 -2.372", "H 2.088 0.219 -1.093", "H 1.860 -1.294 -1.489"], "saddle 2": ["O -0.850 1.646 -0.500", "Zr 0.158 -0.164 -0.543", "O 0.292 -0.123 -2.566", "Si 0.637 -0.761 -4.022", "O 2.049 0.363 -0.207", "Si 3.678 0.372 -0.126", "O -0.142 -0.367 1.562", "Si 0.888 -0.500 2.834", "Cl 0.642 -2.690 -0.635", "O -3.015 1.849 0.832", "O -2.610 -0.115 2.176", "O -2.017 -1.023 -0.780", "H -0.902 2.166 -1.316", "H -0.273 -1.893 -4.349", "H 2.036 -1.267 -4.074", "H 0.485 0.267 -5.089", "H 4.135 1.151 1.055", "H 4.258 0.992 -1.348", "H 4.208 -1.012 -0.008", "H 1.944 -1.514 2.579", "H 0.125 -0.909 4.044", "H 1.556 0.796 3.127", "H -2.145 1.849 0.277", "H -3.017 2.666 1.358", "H -1.610 -0.269 1.968", "H -2.689 0.053 3.130", "H -2.864 0.864 1.585", "H -2.204 -1.939 -0.520", "H -2.754 -0.488 -0.443"], "intermediate 2": ["O -0.636 1.850 -0.558", "Zr 0.272 0.045 -0.825", "O 0.386 0.013 -2.804", "Si 0.624 -0.737 -4.236", "O 2.130 0.566 -0.354", "Si 3.424 0.804 0.610", "O -0.016 -0.305 1.443", "Si 0.482 -1.488 2.527", "Cl 0.750 -2.478 -0.742", "O -1.477 1.780 1.964", "O -3.458 0.058 1.101", "O -1.887 -0.726 -0.879", "H -1.366 2.131 -1.129", "H -0.328 -1.866 -4.404", "H 2.009 -1.271 -4.328", "H 0.416 0.224 -5.351", "H 4.197 1.986 0.145", "H 4.318 -0.383 0.587", "H 3.000 1.043 2.015", "H -0.349 -2.702 2.385", "H 0.303 -0.911 3.880", "H 1.905 -1.790 2.280", "H -1.189 2.070 1.055", "H -1.240 2.482 2.587", "H -0.550 0.465 1.818", "H -4.272 0.501 0.813", "H -2.920 0.756 1.536", "H -2.517 -0.433 -0.153", "H -2.013 -1.683 -0.982"], "saddle 3": ["O -1.676 1.280 -0.358", "Zr -0.268 -0.084 0.139", "O -0.153 -1.565 -1.216", "Si 0.080 -3.143 -1.561", "O 1.506 0.825 0.239", "Si 2.976 1.020 0.919", "O 0.278 0.839 -2.350", "Si 1.635 1.743 -2.713", "Cl 0.699 -1.820 1.859", "O -3.355 0.637 2.498", "O -0.656 0.967 2.196", "O -2.199 -1.204 0.847", "H -3.948 1.293 2.097", "H -0.199 -3.383 -3.003", "H -0.828 -4.012 -0.765", "H 1.482 -3.555 -1.288", "H 3.621 2.246 0.379", "H 2.870 1.167 2.396", "H 3.862 -0.137 0.625", "H 2.885 1.017 -2.389", "H 1.519 2.990 -1.934", "H 1.632 2.053 -4.165", "H 0.206 -0.068 -2.698", "H -1.615 0.974 2.435", "H -1.598 1.641 -1.254", "H -0.201 0.545 2.943", "H -3.766 0.395 3.343", "H -2.763 -0.643 1.436", "H -2.027 -2.021 1.344"], "the products' complex": ["O -1.208 1.217 0.047", "Zr -0.847 -0.744 0.432", "O -1.940 -1.601 -0.996", "Si -2.860 -2.824 -1.561", "O 0.934 -0.875 -0.407", "Si 2.544 -1.006 -0.641", "O 0.927 2.655 -0.363", "Si 1.572 2.746 -1.882", "Cl -0.817 -2.922 1.754", "O 1.965 1.855 2.018", "O 0.147 -0.022 2.366", "O -2.779 -0.476 1.725", "H -1.937 1.748 0.398", "H -3.477 -2.439 -2.858", "H -3.950 -3.153 -0.604", "H -2.043 -4.047 -1.778", "H 2.827 -1.455 -2.029", "H 3.218 0.299 -0.423", "H 3.123 -1.996 0.306", "H 1.533 1.428 -2.564", "H 2.976 3.194 -1.731", "H 0.830 3.726 -2.717", "H 2.849 1.474 1.901", "H 1.709 2.193 1.123", "H 0.073 2.133 -0.231", "H 0.476 -0.686 2.992", "H 0.866 0.677 2.272", "H -3.447 0.155 1.411", "H -3.267 -1.254 2.041"], "saddle 4": ["O -2.035 0.885 -0.493", "Zr -0.545 -0.153 1.018", "O -0.922 -1.880 0.158", "Si -1.107 -3.284 -0.674", "O 1.423 -0.248 1.086", "Si 3.045 -0.089 0.945", "O 0.252 0.720 -1.380", "Si 1.033 -0.145 -2.500", "Cl -0.528 -0.865 3.416", "O 0.863 3.035 -0.344", "O -0.459 2.056 1.678", "O -2.879 -0.075 1.814", "H -2.382 1.754 -0.236", "H 0.128 -4.104 -0.573", "H -1.378 -2.994 -2.105", "H -2.244 -4.056 -0.113", "H 3.401 0.592 -0.326", "H 3.580 0.716 2.075", "H 3.695 -1.425 0.964", "H 1.687 -1.364 -1.935", "H 2.109 0.646 -3.170", "H 0.118 -0.624 -3.581", "H 0.686 2.173 -0.843", "H 0.431 3.731 -0.861", "H -1.316 1.029 -1.185", "H -0.027 2.254 2.525", "H 0.036 2.588 0.971", "H -3.551 -0.206 1.125", "H -3.114 -0.670 2.544"]}, "notes_on_the_results": {"doubts": ["The structures' own method gives a barrier 33 kJ/mol higher, so ωB97M-V's own saddle may lie elsewhere."]}, "run_times": ["search by a learned potential (OrbMol-v2) plus a model of solvation (29 atoms): 956 s on 32 vCPUs (AMD EPYC).", "convergence of saddles, with the descents to their ends, by B3LYP-D4 in C-PCM water, in PySCF, 7 runs (29 atoms): 622 to 2,295 s each on 16 vCPUs (AMD EPYC, Intel Xeon).", "relaxation of the lowest candidates by B3LYP-D4 in C-PCM water, in PySCF, 4 runs (29 atoms): 781 to 1,234 s each on 16 vCPUs (AMD EPYC, Intel Xeon).", "search by a learned potential (OrbMol-v2) plus a model of solvation, 7 runs (11 to 29 atoms): 85 to 1,296 s each on 16 vCPUs (AMD EPYC, Intel Xeon).", "vibrations by B3LYP-D4 in C-PCM water, in PySCF, 9 runs (29 atoms): 839 to 1,256 s each on 32 vCPUs (AMD EPYC, Intel Xeon).", "def2-TZVPD single points in PySCF, in four functionals in SMD water, and in ωB97M-V also in C-PCM and a vacuum, 11 runs (29 atoms): 596 to 1,058 s each on 8 vCPUs (AMD EPYC, Intel Xeon).", "relaxation of the lowest candidates by B3LYP-D4 in C-PCM water, in PySCF, 2 runs (14 to 18 atoms): 261 to 506 s each on 8 vCPUs (AMD EPYC).", "vibrations by B3LYP-D4 in C-PCM water, in PySCF, 2 runs (14 to 18 atoms): 245 to 280 s each on 16 vCPUs (AMD EPYC, Intel Xeon).", "relaxation of the lowest candidates by B3LYP-D4 in C-PCM water, in PySCF, 3 runs (2 to 11 atoms): 16 to 324 s each on 4 vCPUs (AMD EPYC).", "vibrations by B3LYP-D4 in C-PCM water, in PySCF, 3 runs (2 to 11 atoms): 7 to 170 s each on 4 vCPUs (AMD EPYC).", "search by a learned potential (OrbMol-v2) plus a model of solvation, 2 runs (2 to 6 atoms): 9 to 18 s each on 4 vCPUs (AMD EPYC).", "def2-TZVPD single points in PySCF, in four functionals in SMD water, and in ωB97M-V also in C-PCM and a vacuum, 5 runs (2 to 18 atoms): 9 to 545 s each on 4 vCPUs (AMD EPYC)."]}